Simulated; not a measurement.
{"formula": "Pt2PdSb", "space_group": "P4/mmm", "property": "Bader charges", "method": {"name": "r²SCAN, with Bader's analysis of the density", "program": "our DFT code", "known_error": "In our tests on over 100 crystals, our DFT code's and VASP's mean charges of an element differed by 0.01 e in the median, and by about 0.3 e at most, in perchlorates, where our DFT code's match a calculation with all the electrons."}, "notes": ["A Bader charge is not an oxidation state: in a salt it's usually smaller, and in an alloy it also counts how the atoms share the space.", "Our own script averages the atoms' charges, and gives any maximum of the density on a bond between two like atoms of a non-metal or metalloid to those atoms.", "Electrons between the atoms, as in an electride, count as an atom's unless the density has a maximum there.", "The values leave out spin–orbit coupling."], "values": {"mean_charges_e": {"Pt": -0.41, "Pd": -0.08, "Sb": 0.89}, "mean_basin_volumes_Å3": {"Pt": 17.6, "Pd": 14.9, "Sb": 15.9}}, "structure": {"cell": {"a": 4.012, "c": 4.101}, "sites": [["Pt", "2e", 0, 0.5, 0.5], ["Pd", "1a", 0, 0, 0], ["Sb", "1c", 0.5, 0.5, 0]], "relaxed_in": "r²SCAN", "starting_structure": "a calculated one from the Alexandria database"}, "ground_state": {"method": "r²SCAN", "program": "our DFT code", "energy_above_hull_meV_per_atom": 112, "magnetic_order": "none"}, "run_times": {"this_property": ["Our DFT code, r²SCAN single point with Bader charges (4 atoms, 3,136 k-points): 19 s on 4 vCPUs (AMD EPYC)."]}}